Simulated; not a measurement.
{"property": "segregation of a dopant, solute or vacancy to a planar fault", "host": "Zr", "host_structure": "hcp", "fault": "I2 stacking fault on (0 0 0 1)", "guest": "Ge on a site of Zr", "series": ["Guests on sites of Zr at the I2 stacking fault on (0 0 0 1) in hcp Zr"], "definition": "A segregation energy is that of the cell with the guest at a site, less that with it at the reference, 11.6 Å from the fault's middle. A negative one means that the fault binds the guest.", "method": "r²SCAN, with plane waves and PAW, in a fixed periodic cell of 120 sites, in which the faults lie 26 Å apart and the guest 11.2 Å from its images. The learned potential PET-MAD, which knows no charge, relaxed 12 starts, with the guest or its neighbours pushed off each site. r²SCAN relaxed every atom, from each ideal site, keeping each start's symmetry. The plane waves faded out smoothly about a cutoff of 360 eV, with Gaussian smearing of 0.2 eV, and energies are taken to zero width. It was relaxed on 3×3×1 k-points, and its energy is on 6×6×2. The DFT code's search for lower electronic states ran on each final structure, on the coarser mesh, and included magnetic ones. PBEsol and RPBE repeated the main sites as single points on r²SCAN's structures, at 300 and 300 eV. The structures were scaled by 0.986 for PBEsol and 1.007 for RPBE, which brings the pure host to that functional's own volume. There is no spin–orbit coupling, and no vibration or temperature. Neighbours are listed out to 3.89 Å, or to 1.22 times the nearest one's distance if that is more.", "known_errors": "No segregation energy has been checked directly. The changes that they imply in an intrinsic fault's energy missed their check against four measured alloys of Cu and Ag, with 5 to 10% of solute: all fell, as measured, but the median error was 75% (8 mJ/m²), and the three of Cu fell too far. Wider or longer cells, or denser k-meshes, moved the energies of ten substitutional solutes in nonmagnetic elemental metals by 0.005 eV (5%) on average, and at most by 0.02. Larger cells weren't tried in compounds. A search with three times the starts and no symmetry changed one of 13 cases drawn at random, none of them an interstitial, by over 0.01 eV. That was Ni in TiN, by 0.06, which can leave its site in several directions. A metal's expansion is an estimate, corrected by the finer mesh's stress and a guessed stiffness, and can differ by 0.05 Å from its relaxed structure's.", "segregation_energy_on_the_site_nearest_the_fault's_middle_eV": {"r2SCAN": -0.389, "PBEsol": -0.311, "RPBE": -0.33}, "agreement": "The methods agree on the sign. They span 0.078, or 23% of their mean size.", "sites": [{"height_ang": -1.29, "segregation_energy_eV": {"r2SCAN": -0.389, "PBEsol": -0.311, "RPBE": -0.33}, "r2SCAN": {"without_the_guest": {"stacking": "cubic", "neighbours_ang": "6 Zr at 3.195, 6 Zr at 3.245"}, "neighbours_ang": "2 Zr at 3.084, 3 Zr at 3.092, 1 Zr at 3.097, 4 Zr at 3.135, 2 Zr at 3.142", "move_off_the_site_ang": 0.02, "segregation_on_the_coarser_mesh_eV": -0.47}}, {"height_ang": -3.88, "segregation_energy_eV": {"r2SCAN": -0.189, "PBEsol": -0.122, "RPBE": -0.146}, "r2SCAN": {"without_the_guest": {"stacking": "hexagonal", "neighbours_ang": "6 Zr at 3.195, 6 Zr at 3.245"}, "neighbours_ang": "3 Zr at 3.083, 2 Zr at 3.089, 1 Zr at 3.095, 6 Zr at 3.181", "move_off_the_site_ang": 0.01, "segregation_on_the_coarser_mesh_eV": -0.247}}, {"height_ang": -9.04, "segregation_energy_eV": {"r2SCAN": 0.011}, "r2SCAN": {"without_the_guest": {"stacking": "hexagonal", "neighbours_ang": "6 Zr at 3.185, 6 Zr at 3.245"}, "neighbours_ang": "5 Zr at 3.078, 1 Zr at 3.081, 6 Zr at 3.164", "move_off_the_site_ang": 0.01, "segregation_on_the_coarser_mesh_eV": -0.002}}, {"height_ang": -11.62, "role": "the reference", "stands_at_eV": 0.0, "r2SCAN": {"without_the_guest": {"stacking": "hexagonal", "neighbours_ang": "6 Zr at 3.187, 6 Zr at 3.245"}, "neighbours_ang": "6 Zr at 3.083, 6 Zr at 3.162", "move_off_the_site_ang": 0.0}}], "change_in_the_fault's_energy_for_each_percent_of_those_sites_mJ_per_m2": {"about": "It's an estimate for dilute guests spread at random, with no segregation. One part sums the energies on the 4 atomic planes of Zr nearest the fault, and is uncertain by about 0.8, from the reference alone. The other is from the clean fault's energies in the DFT code under biaxial strains of ±2%, as each per cent changes the lattice by −0.173%, taken as alike along all axes.", "r2SCAN": -21.7, "its_parts": {"from_the_sites": -20.3, "from_the_lattice": -1.4}}, "relaxation_volume_at_the_reference_from_the_cell's_pressure_r2SCAN_ang3": -12.2, "clean_fault_r2SCAN": {"energy_mJ_per_m2": 286, "expansion_along_the_normal_ang": 0.04, "volume_for_each_site_ang3": 23.54}, "perfect_crystal_r2SCAN": {"space_group": "P6_3/mmc (194)", "unstrained_cell_to_which_the_indices_refer": {"a_ang": 3.245, "b_ang": 3.245, "c_ang": 5.155, "alpha": 90.0, "beta": 90.0, "gamma": 120.0}, "bulk_modulus_at_fixed_shape_and_sites_GPa": 95}, "structures_r2SCAN": {"about": "The atoms are those nearest the guest, in Å from it, with z along the fault's normal.", "cell_ang": [[9.734, -5.62, 0.0], [0.0, 11.24, 0.0], [-1.622, -0.937, 25.819]], "at_a_height_of_-1.29_ang": ["Ge 0.000 0.000 0.000", "Zr 0.007 -1.814 2.494", "Zr -1.568 0.913 2.494", "Zr 1.548 -0.898 -2.522", "Zr -0.004 1.790 -2.522", "Zr 1.581 0.913 2.497", "Zr -1.556 -0.899 -2.523", "Zr 1.568 2.713 -0.021", "Zr 3.134 0.001 -0.021", "Zr -1.567 -2.718 -0.019", "Zr -3.137 0.002 -0.019", "Zr 1.567 -2.724 -0.021", "Zr -1.576 2.719 -0.021", "Zr -3.283 -1.895 2.593", "Zr 3.297 -1.894 2.591", "Zr 0.009 3.802 2.591", "Zr 3.281 1.895 -2.627", "Zr -0.003 -3.791 -2.629", "Zr -3.284 1.892 -2.629", "Zr 0.001 0.001 -5.138", "Zr -1.609 -0.929 5.136", "Zr 1.623 -0.931 5.135", "Zr 0.005 1.871 5.135", "Zr -1.621 -4.647 2.544", "Zr -4.835 0.920 2.544", "Zr 1.638 -4.648 2.547", "Zr -3.206 3.743 2.547", "Zr 4.832 -0.934 -2.590", "Zr 1.607 4.651 -2.590", "Zr 3.221 -3.724 -2.592"], "at_the_reference": ["Ge 0.000 0.000 0.000", "Zr 1.552 -0.897 -2.507", "Zr -0.001 1.792 -2.507", "Zr -1.553 -0.897 -2.507", "Zr 1.552 -0.898 2.509", "Zr -0.002 1.793 2.509", "Zr -1.556 -0.898 2.507", "Zr 1.613 2.719 0.000", "Zr 3.161 0.038 0.000", "Zr -1.549 -2.758 0.000", "Zr 1.547 -2.759 0.000", "Zr -3.163 0.038 0.000", "Zr -1.615 2.719 0.000", "Zr -0.001 -3.800 -2.591", "Zr -3.291 1.899 -2.591", "Zr 3.291 1.900 -2.592", "Zr 3.290 1.900 2.595", "Zr -0.002 -3.801 2.594", "Zr -3.292 1.899 2.594", "Zr -0.002 -0.001 5.116", "Zr 0.003 0.001 -5.123", "Zr 3.205 -3.720 -2.558", "Zr 4.824 -0.917 -2.557", "Zr -1.620 4.635 -2.558", "Zr 1.618 4.636 -2.557", "Zr 3.205 -3.721 2.560", "Zr -1.620 4.636 2.560", "Zr -4.826 -0.918 2.559", "Zr -3.208 -3.720 2.559", "Zr -0.001 5.590 -0.002"]}, "run_times": ["r²SCAN relaxation of the perfect crystal, in the DFT code (2 atoms): 15 s on 8 vCPUs (AMD EPYC).", "r²SCAN relaxation of a fault, with single points of it and of the perfect crystal, in the DFT code (10 atoms): 122 s on 16 vCPUs (AMD EPYC).", "a search of a guest's sites and forms on the learned potential PET-MAD (120 atoms): 20 s on 16 vCPUs (Intel Xeon).", "r²SCAN runs of the wide cell without a guest, in the DFT code, 2 runs (120 atoms): 132 to 317 s each on 16 vCPUs (AMD EPYC 9755, Intel Xeon).", "r²SCAN relaxation and single point of a guest at one site, in the DFT code, 4 runs (120 atoms): 1,190 to 1,689 s each on 16 vCPUs (AMD EPYC 9755, Intel Xeon 6975P-C).", "PBEsol search for the perfect crystal's volume, in the DFT code (2 atoms): 27 s on 8 vCPUs (Intel Xeon).", "PBEsol single points on r²SCAN's structures, in the DFT code, 3 runs (120 atoms): 451 to 789 s each on 16 vCPUs (Intel Xeon, Intel Xeon 6975P-C).", "RPBE search for the perfect crystal's volume, in the DFT code (2 atoms): 25 s on 8 vCPUs (Intel Xeon).", "RPBE single points on r²SCAN's structures, in the DFT code, 3 runs (120 atoms): 507 to 536 s each on 16 vCPUs (Intel Xeon, Intel Xeon 6975P-C)."]}